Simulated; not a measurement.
{"formula": "Ga2O3", "crystal": "α-Ga2O3", "space_group": "R-3c", "property": "how much a point defect lowers the lattice thermal conductivity", "of": {"defect": "Mg between the atoms", "charge": 2, "unpaired_electrons": 0, "masses_amu": {"Mg": 24.3}, "1e20_per_cm3_as_percent_of_the_atoms": 0.097}, "series": ["Defects between the atoms in α-Ga2O3, at a charge of +2, as scatterers of heat", "Mg between the atoms in α-Ga2O3, at each charge, as a scatterer of heat", "Mg between the atoms in different crystals, at a charge of +2, as a scatterer of heat"], "method": {"programs": "VASP 6.6.1 for the forces, phono3py 4.13 for three-phonon scattering and the Boltzmann equation, FourPhonon 1.3 for four-phonon scattering, and our own scripts for the sum over the three lowest branches, isotope scattering (by Tamura's formula), relaxations, force constants and T-matrix", "steps": ["The defect's spin and starting structure were taken from a separate search of ours in VASP, among several structures. By that search's energies in r²SCAN, set against HSE06's band edges, this is its stable charge for Fermi levels from 0 to 4.57 eV above the valence-band top, in a gap of 4.64 eV.", "It was relaxed in r²SCAN in supercells of 80 and 160 sites, and from r²SCAN's structure in HSE06 and in PBEsol in 80, each at that method's own lattice constants, in a uniform background charge. Its distances and stretching constants are given for the large supercell in r²SCAN, and for the small one in the other two.", "In each of those, force constants were calculated for the guest and its first neighbours, and for any far-moved or spin-bearing atoms and their neighbours, by moves of ±0.02 Å, with symmetry used for equivalent atoms. In r²SCAN's small supercell that was done for the nearest 21 atoms, out to about the second neighbours, and every method takes the outer ones' part from there. HSE06 and PBEsol take the change from the small supercell to the large one from r²SCAN. Further out, to about 8 Å, the change in the force constants comes from the defect's strain and the pure crystal's third-order constants.", "Each phonon's rate of scattering is the T-matrix's, which holds to all orders for one defect in an endless crystal (after Mingo and others, 2010). It's averaged over the defect's orientations, multiplied by the concentration, and added to the phonon's other rates. A rate that is given for a frequency is a weighted mean over the phonons within about 12% of it, each scaled to it as the fourth power (or within about 20% and as the square, for the pure crystal's). So near a sharp resonance it can be far from the rate at that very frequency. Mass and bonds interfere, so their separate parts don't add up to the whole. A resonance here is a frequency at which one scattering channel's phase shift rises through an odd multiple of π/2, where that channel scatters as strongly as it can. It may be sharp or very broad, and is counted only if the shift goes on by at least 0.1π before it falls back. The shifts are found with the crystal's spectrum smoothed over about 0.2% of its highest frequency, so a resonance that needs a sharper feature of that spectrum, such as a flat band's edge, isn't counted. In 200 tests on coarser grids of frequencies and wavevectors, 96% gave the same result within 3%. In the others the lowest resonance moved by up to 60%, or was found on only one grid.", "The pure crystal was relaxed in each method, at 0 K and with no thermal expansion. HSE06's was relaxed in r²SCAN with the hybrid's change in the forces and stress added, as found in a supercell of 80 atoms.", "Its harmonic force constants come from moving each atom by ±0.02 Å, in r²SCAN in a supercell of 160 atoms. HSE06's and PBEsol's are those, plus the method's own difference from r²SCAN in 80 atoms. Each supercell has one k-point, away from Γ, and a cutoff of 420 eV. The dipoles' long-range part has VASP's Born charges in PBEsol, and the electronic permittivity in r²SCAN from our DFT code. It's multiplied by 1.05 in HSE06 and 0.90 in PBEsol, as fitted to their distant force constants.", "Its third- and fourth-order constants were fitted to the forces in small, randomly shaken supercells, in r²SCAN and in PBEsol. HSE06 has no fit of its own. It takes r²SCAN's, with the third order multiplied by 0.96, the ratio of the two methods' cubic forces in one shaken supercell.", "The conductivity is the lattice's alone, with three-phonon, four-phonon and natural isotope scattering, and is a mean over directions unless one is named. Relaxation times were summed over a mesh of 2,535 wavevectors, except in the three lowest branches, which our own script summed over 6,000 distinct ones that crowd towards Γ. There the three- and four-phonon rates are interpolated, with the three-phonon ones near Γ calculated on meshes two and four times as fine. For longer waves than were calculated, both are taken to fall as the square of the frequency. What the full solution of the Boltzmann equation adds to the relaxation times' result was taken from a mesh of 441 wavevectors, and the tunnelling between branches was added."], "known_error": "This method missed our pass mark against measurements at 300 K. For 11 impurities that give few free carriers, r²SCAN's added thermal resistivity is typically off by a factor of 1.6, either way, where the mark was 1.5. The worst three are off by 2.5 to 3, and the conductivity itself typically by 22%. Of 21 pairs of their samples that differ clearly, 15 are in the right order. A twelfth impurity gave no result. No oxide or interstitial is in that check. It's much worse for dopants that give free carriers. For five in Si, 3C-SiC and GaN, the measured added resistivity is typically four times r²SCAN's, and can be far more, probably because the carriers' own scattering is left out. So these values aren't those of a crystal with that many free carriers. The change in the force constants is cut off beyond the nearest atoms, in every method alike. Against r²SCAN's own forces for a frozen sound wave, on ten dopants, that put the bonds' part of the scattering off by about 10% in the middle of the acoustic band, and by a typical factor of 1.5 (2.7 at worst) at the lowest frequencies tested, either way. Against published calculations of 12 defects, r²SCAN's added resistivity is within 40% for nine. For three shallow dopants it's about two to four times smaller than theirs, which we haven't explained."}, "results": {"r²SCAN": {"mean_conductivity_at_300_K_without_free_carriers_W_per_m_K": {"pure": 16.2, "1e17 per cm³": 16.2, "1e18 per cm³": 16.1, "1e19 per cm³": 15.8, "1e20 per cm³": 13.3, "1e21 per cm³": 7.6}, "defects_per_cm3_that_lower_it_by": {"a tenth": 4.6e+19, "half": 8.2e+20}, "with_1e20_defects_per_cm3": {"fall_at_300_K_percent": 18, "added_thermal_resistivity_at_300_K_m_K_per_kW": 13, "conductivity_at_300_K_with_part_of_the_scattering_W_per_m_K": {"the change of the bonds alone, as if the guest had no mass": 13.3}, "other_conductivities_W_per_m_K": {"across c, at 300 K": {"pure": 16.4, "with_defects": 13.6}, "along c, at 300 K": {"pure": 15.7, "with_defects": 12.7}, "at 200 K": {"pure": 28.0, "with_defects": 20.5}, "at 400 K": {"pure": 11.6, "with_defects": 10.1}, "at 600 K": {"pure": 7.45, "with_defects": 6.85}, "with boundaries that limit free paths to 20 nm, at 300 K": {"pure": 5.98, "with_defects": 5.08}, "with boundaries that limit free paths to 100 nm, at 300 K": {"pure": 9.24, "with_defects": 7.45}, "with boundaries that limit free paths to 1000 nm, at 300 K": {"pure": 13.1, "with_defects": 10.5}}, "below_which_half_of_the_heat_is_carried_by_relaxation_times_at_300_K": {"frequency_THz": {"pure": 2.6}, "free_path_nm": {"pure": 65}}, "mean_scattering_rates_of_phonons_at_300_K_per_ns": {"1.5 THz": {"by_the_defects": 3.5, "by_their_bonds_alone": 3.5, "in_the_pure_crystal": 40}, "2 THz": {"by_the_defects": 12, "by_their_bonds_alone": 12, "in_the_pure_crystal": 70}, "3 THz": {"by_the_defects": 110, "by_their_bonds_alone": 110, "in_the_pure_crystal": 180}, "4 THz": {"by_the_defects": 160, "by_their_bonds_alone": 150, "in_the_pure_crystal": 370}, "6 THz": {"by_the_defects": 120, "by_their_bonds_alone": 110, "in_the_pure_crystal": 420}, "8 THz": {"by_the_defects": 180, "by_their_bonds_alone": 180, "in_the_pure_crystal": 850}}}, "lowest_resonance": {"frequency_THz": 4.0}, "the_guest's_neighbours": [{"to": "6 O", "distance_Å": 2.0, "stretching_constant_eV_per_Å2": 4.4}, {"to": "2 Ga", "distance_Å": 2.36, "stretching_constant_eV_per_Å2": 9.0}], "principal_stiffnesses_against_moving_that_atom_alone_eV_per_Å2": {"Mg": [14.0, 14.0, 28.0]}}, "HSE06": {"mean_conductivity_at_300_K_without_free_carriers_W_per_m_K": {"pure": 14.6, "1e17 per cm³": 14.6, "1e18 per cm³": 14.5, "1e19 per cm³": 14.2, "1e20 per cm³": 12.0, "1e21 per cm³": 6.83}, "defects_per_cm3_that_lower_it_by": {"a tenth": 4.6e+19, "half": 8.1e+20}, "with_1e20_defects_per_cm3": {"fall_at_300_K_percent": 18, "added_thermal_resistivity_at_300_K_m_K_per_kW": 15, "conductivity_at_300_K_with_part_of_the_scattering_W_per_m_K": {"the change of the bonds alone, as if the guest had no mass": 12.0}, "other_conductivities_W_per_m_K": {"across c, at 300 K": {"pure": 14.7, "with_defects": 12.1}, "along c, at 300 K": {"pure": 14.4, "with_defects": 11.7}, "at 200 K": {"pure": 24.8, "with_defects": 18.1}, "at 400 K": {"pure": 10.4, "with_defects": 9.08}, "at 600 K": {"pure": 6.83, "with_defects": 6.27}, "with boundaries that limit free paths to 20 nm, at 300 K": {"pure": 5.68, "with_defects": 4.86}, "with boundaries that limit free paths to 100 nm, at 300 K": {"pure": 8.57, "with_defects": 6.94}, "with boundaries that limit free paths to 1000 nm, at 300 K": {"pure": 11.9, "with_defects": 9.52}}, "below_which_half_of_the_heat_is_carried_by_relaxation_times_at_300_K": {"frequency_THz": {"pure": 2.6}, "free_path_nm": {"pure": 58}}, "mean_scattering_rates_of_phonons_at_300_K_per_ns": {"1.5 THz": {"by_the_defects": 4.7, "by_their_bonds_alone": 4.7, "in_the_pure_crystal": 47}, "2 THz": {"by_the_defects": 17, "by_their_bonds_alone": 17, "in_the_pure_crystal": 82}, "3 THz": {"by_the_defects": 150, "by_their_bonds_alone": 150, "in_the_pure_crystal": 220}, "4 THz": {"by_the_defects": 150, "by_their_bonds_alone": 150, "in_the_pure_crystal": 420}, "6 THz": {"by_the_defects": 130, "by_their_bonds_alone": 120, "in_the_pure_crystal": 470}, "8 THz": {"by_the_defects": 190, "by_their_bonds_alone": 190, "in_the_pure_crystal": 980}}}, "lowest_resonance": {"frequency_THz": 3.3}, "the_guest's_neighbours": [{"to": "6 O", "distance_Å": 2.0, "stretching_constant_eV_per_Å2": 4.3}, {"to": "2 Ga", "distance_Å": 2.37, "stretching_constant_eV_per_Å2": 8.9}], "principal_stiffnesses_against_moving_that_atom_alone_eV_per_Å2": {"Mg": [14.1, 14.1, 28.1]}}, "PBEsol": {"mean_conductivity_at_300_K_without_free_carriers_W_per_m_K": {"pure": 15.1, "1e17 per cm³": 15.1, "1e18 per cm³": 15.0, "1e19 per cm³": 14.7, "1e20 per cm³": 12.3, "1e21 per cm³": 6.88}, "defects_per_cm3_that_lower_it_by": {"a tenth": 4.3e+19, "half": 7.5e+20}, "with_1e20_defects_per_cm3": {"fall_at_300_K_percent": 19, "added_thermal_resistivity_at_300_K_m_K_per_kW": 15, "conductivity_at_300_K_with_part_of_the_scattering_W_per_m_K": {"the change of the bonds alone, as if the guest had no mass": 12.3}, "other_conductivities_W_per_m_K": {"across c, at 300 K": {"pure": 15.4, "with_defects": 12.6}, "along c, at 300 K": {"pure": 14.4, "with_defects": 11.5}, "at 200 K": {"pure": 26.0, "with_defects": 18.7}, "at 400 K": {"pure": 10.8, "with_defects": 9.27}, "at 600 K": {"pure": 6.99, "with_defects": 6.37}, "with boundaries that limit free paths to 20 nm, at 300 K": {"pure": 5.72, "with_defects": 4.84}, "with boundaries that limit free paths to 100 nm, at 300 K": {"pure": 8.75, "with_defects": 6.99}, "with boundaries that limit free paths to 1000 nm, at 300 K": {"pure": 12.3, "with_defects": 9.7}}, "below_which_half_of_the_heat_is_carried_by_relaxation_times_at_300_K": {"frequency_THz": {"pure": 2.5}, "free_path_nm": {"pure": 62}}, "mean_scattering_rates_of_phonons_at_300_K_per_ns": {"1.5 THz": {"by_the_defects": 4.9, "by_their_bonds_alone": 4.9, "in_the_pure_crystal": 43}, "2 THz": {"by_the_defects": 17, "by_their_bonds_alone": 17, "in_the_pure_crystal": 75}, "3 THz": {"by_the_defects": 150, "by_their_bonds_alone": 150, "in_the_pure_crystal": 200}, "4 THz": {"by_the_defects": 140, "by_their_bonds_alone": 130, "in_the_pure_crystal": 380}, "6 THz": {"by_the_defects": 140, "by_their_bonds_alone": 130, "in_the_pure_crystal": 420}, "8 THz": {"by_the_defects": 180, "by_their_bonds_alone": 190, "in_the_pure_crystal": 940}}}, "lowest_resonance": {"frequency_THz": 3.8}, "the_guest's_neighbours": [{"to": "6 O", "distance_Å": 2.01, "stretching_constant_eV_per_Å2": 4.2}, {"to": "2 Ga", "distance_Å": 2.38, "stretching_constant_eV_per_Å2": 8.5}], "principal_stiffnesses_against_moving_that_atom_alone_eV_per_Å2": {"Mg": [13.1, 13.1, 26.5]}}}, "agreement": "At 300 K, 1e20 of these defects per cm³ lower the mean conductivity by 18% in r²SCAN, 18% in HSE06 and 19% in PBEsol. So the methods agree closely on the added resistivity, whose largest value is 1.15 times the smallest. The lowest resonance is at 4.0 THz in r²SCAN, 3.3 THz in HSE06 and 3.8 THz in PBEsol.", "structure": {"host": {"cell_in_Å": {"r²SCAN": {"a": 4.996, "c": 13.465}, "HSE06": {"a": 4.986, "c": 13.454}, "PBEsol": {"a": 5.004, "c": 13.452}}, "sites_in_r²SCAN": [["Ga", "12c", 0.0, 0.0, 0.1448], ["O", "18e", 0.3033, 0.0, 0.25]], "starting_structure": "a measured one from the Crystallography Open Database"}, "the_guest's_place_in_r²SCAN_as_fractions_of_the_cell": [0.667, 0.333, 0.333], "nearby_atoms_in_r²SCAN_in_Å_from_the_guest_with_x_along_a_and_y_in_the_plane_of_a_and_b": [["Mg", 0.0, 0.0, 0.0], ["O", 0.88, 1.39, 1.15], ["O", -1.64, 0.07, 1.15], ["O", 0.76, -1.46, 1.15], ["O", -0.88, -1.39, -1.15], ["O", -0.76, 1.46, -1.15], ["O", 1.64, -0.07, -1.15], ["Ga", 0.0, 0.0, 2.36], ["Ga", 0.0, 0.0, -2.36], ["Ga", 2.54, 1.46, -0.32], ["Ga", -2.54, 1.47, -0.32], ["Ga", -0.01, -2.93, -0.32], ["Ga", -2.54, -1.46, 0.32], ["Ga", 0.01, 2.93, 0.32], ["Ga", 2.54, -1.47, 0.32]]}, "notes": {"on all the methods": ["These values are for this defect alone, spread at random, with no clusters or precipitates. The higher concentrations may be far more than the crystal can dissolve.", "A charged defect comes with free carriers or with other defects that balance its charge, and their own scattering is left out, as is any heat that carriers conduct. For a shallow dopant, the free carriers can scatter more than the dopant does.", "The charge's pull on the ions is included only within the supercell. In 16 tests in r²SCAN, carrying it on to 11 Å by Coulomb's law typically raised the added resistivity by about 10% (from −4 to +21%), so it's probably a little low here, unless other charges screen that pull. The rates at the lowest frequencies typically rose by half, and at most nearly threefold, while some others fell. In 56 more tests it moved the lowest resonance by over 10% in about a tenth, and at most by a factor of two.", "Spin–orbit coupling is left out.", "In r²SCAN, the added resistivity at 1e20 per cm³ changes by 1.3% without the finest mesh of wavevectors, by relaxation times, and by 3% if the second neighbours' own force constants come from the strain alone.", "One of the pure crystal's shear moduli can be found from its long waves in two ways, which elasticity requires to agree. As speeds of sound, they differ by 13% in r²SCAN, probably from errors in the supercell's most distant force constants. ", "The pure crystal's own force constants and scattering rates were calculated once beforehand, in 842 core-hours, which the runs below leave out.", "VASP prints its BRMIX warning once in a charged cell's first, rough run, since that starts from neutral atoms' density. That one is harmless."]}, "run_times": ["r²SCAN relaxation in VASP, 2 runs (81 atoms): 788 to 1,514 s each on 16 vCPUs (AMD EPYC).", "r²SCAN force constants in VASP, 2 runs (81 atoms): 766 to 3,810 s each on 16 vCPUs (AMD EPYC, Intel Xeon).", "the change in the force constants, and the supercell's stability, 4 runs: 2 s each on 4 vCPUs (AMD EPYC, Intel Xeon).", "r²SCAN relaxation in VASP, 2 runs (161 atoms): 583 to 2,056 s each on 32 vCPUs (AMD EPYC, Intel Xeon).", "r²SCAN force constants in VASP, 4 runs (161 atoms): 1,540 to 2,799 s each on 32 vCPUs (Intel Xeon).", "the T-matrix, and the Boltzmann equation in phono3py, 3 runs: 153 to 260 s each on 16 vCPUs (AMD EPYC).", "the scattering's phase shifts, for any resonances, 3 runs: 53 to 68 s each on 16 vCPUs (AMD EPYC, Intel Xeon).", "HSE06 relaxation in VASP (81 atoms): 1,039 s on 32 vCPUs (AMD EPYC).", "HSE06 force constants in VASP, 4 runs (81 atoms): 1,695 to 2,472 s each on 32 vCPUs (AMD EPYC, Intel Xeon).", "PBEsol relaxation in VASP (81 atoms): 506 s on 16 vCPUs (AMD EPYC).", "PBEsol force constants in VASP (81 atoms): 3,008 s on 16 vCPUs (AMD EPYC)."]}